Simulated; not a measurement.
{"formula": "Hf3Zr4Fe2", "space_group": "P-1", "property": "magnetic ground state among collinear orders", "method": {"name": "r²SCAN", "program": "dft", "known_error": "On metals of V to Ni other than oxides and halides in our tests, it told rightly whether a magnet has a net moment or is an antiferromagnet in 82 of 96, made strong magnets' net moments 14% too large on average, and gave moments to 13 of 22 that have no magnetic order. Its competing phases and elements may have used any of our builds. Put on one zero, their energies agreed within 0.13 meV per atom in nine of ten, but about one magnetic run in fifty ended in another state."}, "notes": ["The moments are spins alone, and a site's is that within a sphere whose radius is about 0.4 of its atom's shortest bond.", "A label such as Hf2 counts that element's sites, in the structure's order.", "The values with spin–orbit coupling rest on a further run, with no atom moved and the spins started along c. All the others leave it out.", "r²SCAN puts the magnetic metals Cr, Fe and Co too low in energy beside many of their compounds, so one that has been made can seem unstable, most of all where that element is among its competing phases.", "Plain r²SCAN's moments in the antiferromagnetic metals that we tested were about right where the measured ones are large, but 1 to 2 μB too high where those are about 2 μB or less. Plain r²SCAN also gives moments, small or large, to many metals that have no magnetic order."], "caution": "Some of these results are doubtful; see the notes after them.", "structure": {"cell": {"a": 4.98, "b": 5.52, "c": 7.067, "alpha": 97.95, "beta": 96.61, "gamma": 108}, "sites": [["Hf", "1a", 0, 0, 0], ["Hf", "2i", 0.4063, 0.026, 0.6936], ["Zr", "2i", 0.2061, 0.4034, 0.3752], ["Zr", "2i", 0.285, 0.5775, 0.9226], ["Fe", "2i", 0.0692, 0.8489, 0.3432]], "relaxed_in": "r²SCAN", "starting_structure": "a calculated one from the Alexandria database"}, "values": {"magnetic_order": "antiferromagnetic", "kind_of_order_is_decided_in_this_method": true, "net_moment_μB_per_formula_unit": 0.0, "site_moments_μB": {"Hf2": [0.07, -0.07], "Zr2": [0.05, -0.05], "Fe": [1.62, -1.62]}, "with_spin_orbit": {"sizes_of_spin_moments_μB": {"Fe": 1.62}}, "without_it_on_the_same_k_points": {"sizes_of_spin_moments_μB": {"Fe": 1.62}}, "list_of_orders": [{"order": "the ground state's order (spins opposed in all of the Fe–Fe pairs at 2.89 Å, all at 4.32 Å, none at 4.62 Å and all at 5.32 Å)", "energy_meV_per_magnetic_atom": -25}, {"order": "spins opposed in all of the Fe–Fe pairs at 2.89 Å, all at 4.32 Å, all at 4.62 Å and none at 5.32 Å", "energy_meV_per_magnetic_atom": -19.0}, {"order": "spins opposed in all of the Fe–Fe pairs at 2.89 Å, none at 4.32 Å, all at 4.62 Å and all at 5.32 Å", "energy_meV_per_magnetic_atom": -17.2}, {"order": "spins opposed in all of the Fe–Fe pairs at 2.89 Å, all at 4.32 Å, none at 4.62 Å and none at 5.32 Å", "energy_meV_per_magnetic_atom": -14.0}, {"order": "parallel spins", "energy_meV_per_magnetic_atom": 0}]}, "ground_state": {"method": "r²SCAN", "program": "dft", "energy_above_hull_meV_per_atom": 167}, "notes_on_the_results": {"notes": ["By their coarse meshes of k-points, the list's energies can be several meV off.", "Spins are opposed in all of the Fe–Fe pairs at 2.87 Å. The spins form alternating (012) layers, 2.7 Å apart.", "This is the lowest state found from 22 collinear starts. The list's distances and energies, per Fe, are from rougher runs with fewer k-points, on the structure relaxed from parallel spins. With the two compared states relaxed and with the full k-points, this state lies 32 meV per Fe below parallel spins. The list leaves out further states, from −13.2 up."]}}